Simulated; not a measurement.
{"fragment": "Co(CH2CHCH)", "formula": "CoC3H4", "face": "CoSi(100)", "about": "Part of a network of reactions for the thermal atomic layer deposition of CoSi on itself. The slab was cut from the crystal at rev-vdW-DF2's lattice (a = 4.419 Å), and is 7.5 Å thick, with its lowest 50% of atoms held and Co and Si outermost. In rev-vdW-DF2 it had the lowest surface energy, by only 1 to 3%, of 29 endings of 6 low-index faces that aren't polar, each in its smallest cell, at chemical potentials midway between those of the film's equilibria with its two neighbouring solids. In rev-vdW-DF2's tests of this slab with Cl, CO and an adatom, a finer k-mesh than the energies' moved an energy of adsorption by up to 0.008 eV (0.5%), a wider cell (where the site was the same) by 0.005 eV (0.3%), and more held layers by 0.01 eV (0.7%), where the percentages are of those energies' mean size. The clean slab has no moment in rev-vdW-DF2, but r²SCAN+rVV10 has a magnetic state that is 20 meV an atom lower, which isn't used.", "method": "Plane-wave PAW DFT. rev-vdW-DF2 made the structures and vibrations, from starts that learned potentials proposed, and r²SCAN+rVV10, optB88-vdW and RPBE are single points on those structures. optB88-vdW is close kin to rev-vdW-DF2, so their agreement shows little, and RPBE has no dispersion, so it binds large fragments too weakly. A star marks what is adsorbed. Each fragment is alone in its cell on a clean face, where a film that grows is crowded and rough. Energies are electronic, with no zero-point energy unless they say so. The slab is Co48Si48, with its lowest 48 atoms held, in a cell of 1.17 nm² by 25 Å, with a dipole correction. Its k-mesh is 2×2 shifted for structures and 3×3 for energies, which are extrapolated from a Gaussian smearing of 0.2 eV. Each energy had a search for lower electronic states. rev-vdW-DF2's also tested for a magnet, and the other methods have spin only where it found one. Free molecules and solids were relaxed in rev-vdW-DF2 too, in cells and meshes of their own, and each method has one cutoff for them and the slab. Atoms count as bonded within 1.22 times the sum of their covalent radii plus 0.1 Å, and hollows of different stacking aren't told apart. Wavenumbers are with the slab held still, so by the reduced mass the stretch of a bond to one of its atoms is too low, by up to about half where that atom is much the lighter.", "search": "The learned potential PET-MAD relaxed 112 starts, which were made by docking it at random sites. It then tried 64 changes to the lowest. Another learned potential relaxed 144 more starts. DFT relaxed 5 of the proposed structures.", "known_errors": ["Against 9 binding energies of H, O and small molecules on Ru, Rh and Ir, derived from measurements, the mean absolute error was 0.33 eV (29% of the mean size) in rev-vdW-DF2, 0.49 (43%) in r²SCAN+rVV10, 0.33 (29%) in optB88-vdW and 0.29 (25%) in RPBE. In rev-vdW-DF2, all of them were too strong. RPBE's error is mostly that of NH₃ and two alkanes, which it binds too weakly or not at all. In rev-vdW-DF2, 7 differences between them of over 0.2 eV (0.61 on average) were 25% off, and 100% had the right sign. So rev-vdW-DF2 missed our pass mark (0.2 eV and 25%, with differences under 50% off and 85% right in sign). Trends between faces are barely tested. No measured case had a halogen, a precursor or a large ligand, or was on Mo or a compound.", "In all 26 whole reactions that were checked against tabulated enthalpies (of metal halides, carbonyls and RuO₄), all four methods put the way from the gaseous precursor to the film too far uphill, by a mean 1.6 to 1.9 eV a molecule (47% to 57% of the mean size). Their spread doesn't show this error, and how it's shared among the steps is unknown.", "A random 75 early fragments were searched again, about three times as hard and from another seed. In rev-vdW-DF2 that found a state over 0.1 eV lower (3% of a mean formation energy) in 6 of them, by at most 0.8 eV. The larger ones among them had had about 50 to 65 starts on PET-MAD, where later ones have 112."], "first_starts_that_became_something_else_on_PET-MAD": {"CoH(CH2CHC)*": 1}, "formation_energy_eV": {"reaction": "Co(solid) + 3 CH4(g) → Co(CH2CHCH)* + 4 H2(g)", "rev-vdW-DF2": 3.09, "r²SCAN+rVV10": 3.6, "optB88-vdW": 3.08, "RPBE": 4.02, "range": "0.94 eV, 27% of their mean size (0.52 eV without RPBE)", "signs": "agree"}, "in_rev-vdW-DF2": {"bonded": "Co to 3 Co and 2 Si; C to 1 Co", "bonds_to_the_slab_Å": {"Co1–Si(s)": [2.19, 2.21], "Co1–Co(s)": [2.53, 2.55, 2.69], "C2–Co(s)": [1.92]}, "own_bonds_Å": {"Co1–C2": 2.05, "C2–H3": 1.1, "Co1–C4": 2.03, "C2–C4": 1.42, "C4–H5": 1.1, "Co1–C6": 2.11, "C4–C6": 1.41, "C6–H7": 1.09, "C6–H8": 1.09}, "bader_charge_e": -0.47, "bader_charges_e": {"Co1": -0.01, "C2": -0.32, "H3": 0.03, "C4": -0.1, "H5": 0.03, "C6": -0.16, "H7": 0.03, "H8": 0.03}, "work_function_eV": {"clean": 4.79, "with_it": 4.55}, "d_band_centre_of_the_bonded_atoms_when_clean_eV": -1.15, "largest_move_of_a_slab_atom_Å": 0.23, "wavenumbers_cm-1": "102 115 169 199 233 279 350 411 472 582 700 821 865 934 959 1043 1207 1218 1378 1454 2970 2989 3015 3102", "poses_and_their_eV_above_it_on_the_structures_mesh": [["Co to 3 Co and 2 Si; C to 1 Co", 0.0], ["Co to 3 Co and 2 Si; C to 1 Co and 1 Si", 0.11], ["Co to 3 Co and 2 Si; C to 1 Co and 1 Si; C to 1 Co", 0.13], ["Co to 3 Co and 2 Si; C to 1 Co", 0.17], ["Co to 3 Co and 2 Si; C to 1 Co (×2); C to 1 Si", 0.39]], "structure_Å": "Co1 0.00 0.00 1.13; C2 1.64 0.95 1.90; H3 1.71 1.99 2.26; C4 1.08 0.04 2.84; H5 0.62 0.46 3.75; C6 0.84 -1.32 2.54; H7 1.55 -1.90 1.95; H8 0.22 -1.91 3.23; Co(s) -1.53 0.19 -0.88; Si(s) 0.65 -0.81 -0.81; Si(s) -0.03 1.95 0.08; Co(s) 2.24 0.66 0.11; Co(s) -0.89 -2.27 -0.02"}, "run_times": ["a search for a fragment's poses with the learned potential PET-MAD (104 atoms): 833 s on 16 vCPUs (AMD EPYC).", "relaxations with a learned potential, and not DFT (104 atoms): 10 s on one shared H100.", "rev-vdW-DF2 relaxation of a slab, 6 runs (96 to 104 atoms): 26 to 1,179 s each on 16 vCPUs (AMD EPYC).", "rev-vdW-DF2 single point on a slab, with a search for lower electronic states, 3 runs (96 to 104 atoms): 18 to 713 s each on 16 vCPUs (AMD EPYC).", "r²SCAN+rVV10 single point on a slab, with a search for lower electronic states, 2 runs (96 to 104 atoms): 173 to 227 s each on 16 vCPUs (AMD EPYC).", "optB88-vdW single point on a slab, with a search for lower electronic states, 2 runs (96 to 104 atoms): 42 to 67 s each on 16 vCPUs (AMD EPYC).", "RPBE single point on a slab, with a search for lower electronic states, 2 runs (96 to 104 atoms): 36 to 69 s each on 16 vCPUs (AMD EPYC).", "rev-vdW-DF2 force constants of an adsorbate by finite differences in the DFT code, 2 runs (104 atoms): 540 to 553 s each on 16 vCPUs (AMD EPYC, Intel Xeon)."]}